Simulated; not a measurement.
{"pair": "Rb–Hg", "atomic_numbers": [37, 80], "series": ["Short-range repulsion between Rb and another atom", "Short-range repulsion between Hg and another atom"], "about": "The energy of two neutral atoms as they're pushed together, over that of the separate atoms in the same method. It sets how an ion scatters and slows in plasma etching, sputtering and implantation. Each value is that of the lowest electronic state found with the nuclei at rest. A real collision can be too fast to stay in that state, and can eject electrons, and in a solid the neighbours change the last few eV.", "method": "All-electron calculations in PySCF, spin-unrestricted, with scalar relativity (spin-free X2C), Gaussian nuclei, density fitting and no spin–orbit coupling. The basis is Dyall's uncontracted all-electron triple-zeta one, to which we added even-tempered diffuse functions, and d and f functions in its gaps. It has no counterpoise correction. Of the functionals, r²SCAN is the main one, and only ωB97M-V has a term for dispersion.", "search": "At each distance r²SCAN searched the spins and the numbers of filled σ, π, δ and φ orbitals, in the like double-zeta basis, with real orbitals and the symmetry C2v. It moved one electron at a time, tried the neighbouring distances' configurations and orbitals, and tried opposite spins on the two atoms. The other methods ranked up to twelve of its configurations within 2 eV of its lowest, in that basis. Its own lowest few and each of theirs were then run in the triple-zeta basis, where each method gives its lowest. They all start from r²SCAN's orbitals, so they can miss a state that it puts higher or lacks, as where Hartree–Fock would part the two spins further, or slide into another of the same symmetry. No solution's stability was tested, so one may be a saddle point, and too high. For each free atom, up to eight within 2 eV were run in every method. A d-block atom was also run from every high-spin filling of its s and d orbitals, and of their hybrids. Under about 100 eV, Hartree–Fock then made a like search of its own for the pair, and gives the lower of its two results. MP2 and CCSD(T) weren't run on that search's states.", "correlated_methods": "CCSD(T) is unrestricted MP2 in the triple-zeta basis, plus the difference between CCSD(T) and MP2 in the double-zeta one, without its highest empty orbitals. For the pair it's the lowest over the configurations that are lowest in r²SCAN, ωB97M-V or MP2. A run with an amplitude over 0.6 has broken down, and isn't counted, for the pair or for an atom. CCSD(T) also needs the same Hartree–Fock determinant in both bases. So under 100 eV it isn't given where a jump in the difference between their MP2 correlation energies suggests otherwise, as at about 0.2% of points. MP2 and CCSD(T) correlate the outer 21 of the 117 electrons, and are given only at distances where a gap still lies between those and the rest. In MP2 tests of four heavy pairs that freeze shallow shells, that raised the repulsion by up to 4% at 20 to 110 eV, and by up to 16% at a few eV.", "formulas": "ZBL, Kr–C and Molière aren't calculations of this pair. They're the general screened Coulomb formulas that simulators of sputtering and implantation use, with the last two on Firsov's screening length, as in SDTrimSP's manual (Mutzke et al., report IPP 2019-02).", "numerical_checks": "A sample of 89 pairs was searched again, about twice as widely. Atoms with open d shells are the hardest to search, and there is one such atom in 39 of those pairs, and two in 14. Of the sample's 1845 distances, the second search was over 0.05 eV lower at 5 (at worst by 0.08 eV, for Mg–La at 2.2 Å, or 4% of its energy of 2.11 eV), and the first at 4 (at worst by 0.12 eV, for Br–Zr at 2 Å, or 7.1% of its energy of -1.67 eV). At 24 test geometries of 12 pairs, a much finer grid, exact integrals on the same density, and dropping fewer nearly dependent functions each moved r²SCAN's repulsion by at most 0.004 eV, and at most 0.7%.", "lab_check": "This sort of pair hasn't been checked against measurements, which we have only for pairs of noble gases. Pairs of noble gases missed our check against 26 curves of 14 pairs, which were fitted to the scattering of fast beams between 1954 and 1974, and mostly come from one review (Leonas, Sov. Phys. Usp. 15, 266 (1973)). At the middles of those curves, from 0.4 to 78 eV, r²SCAN's closest approach is off by a mean 5.4% (the mark was 5%, the signed mean is +3.7% and the worst 13%), CCSD(T)'s by 5.4% and the ZBL formula's by 9.7%. In its changes between pairs, of a mean 0.61 Å, r²SCAN is off by 21% (the mark was a third), with the right sign in 219 of the 222 over 0.1 Å.", "free_atoms_in_r²SCAN": {"Rb": {"spin": 1, "highest_filled_level_eV": -2.49}, "Hg": {"spin": 0, "highest_filled_level_eV": -7.01}}, "energies_eV": [{"distance_Å": 0.35, "r²SCAN": 10074.7, "LDA": 10051.0, "PBE0": 10069.0, "ωB97M-V": 10074.4, "Hartree–Fock": 10088.1, "ZBL": 10900.8, "Kr–C": 9756.5, "Molière": 11172.7}, {"distance_Å": 0.4, "r²SCAN": 6955.3, "LDA": 6935.2, "PBE0": 6950.7, "ωB97M-V": 6955.3, "Hartree–Fock": 6967.4, "ZBL": 7492.8, "Kr–C": 6638.9, "Molière": 7953.5}, {"distance_Å": 0.45, "r²SCAN": 4896.8, "LDA": 4879.7, "PBE0": 4892.8, "ωB97M-V": 4896.6, "Hartree–Fock": 4906.5, "ZBL": 5296.6, "Kr–C": 4640.8, "Molière": 5780.4}, {"distance_Å": 0.5, "r²SCAN": 3482.6, "LDA": 3469.3, "PBE0": 3479.4, "ωB97M-V": 3482.5, "Hartree–Fock": 3488.4, "MP2": 3484.2, "CCSD(T)": 3485.1, "ZBL": 3830.0, "Kr–C": 3317.1, "Molière": 4265.5}, {"distance_Å": 0.6, "r²SCAN": 1882.2, "LDA": 1872.8, "PBE0": 1880.3, "ωB97M-V": 1882.3, "Hartree–Fock": 1886.5, "MP2": 1882.7, "CCSD(T)": 1883.4, "ZBL": 2110.8, "Kr–C": 1786.6, "Molière": 2399.3}, {"distance_Å": 0.7, "r²SCAN": 1101.6, "LDA": 1094.4, "PBE0": 1100.5, "ωB97M-V": 1102.1, "Hartree–Fock": 1106.5, "MP2": 1103.0, "CCSD(T)": 1103.8, "ZBL": 1226.3, "Kr–C": 1014.8, "Molière": 1391.2}, {"distance_Å": 0.8, "r²SCAN": 670.0, "LDA": 664.0, "PBE0": 669.1, "ωB97M-V": 670.2, "Hartree–Fock": 674.7, "MP2": 671.4, "CCSD(T)": 672.1, "ZBL": 741.1, "Kr–C": 598.7, "Molière": 824.0}, {"distance_Å": 0.9, "r²SCAN": 413.4, "LDA": 408.7, "PBE0": 412.8, "ωB97M-V": 413.6, "Hartree–Fock": 417.3, "MP2": 414.4, "CCSD(T)": 415.1, "ZBL": 462.1, "Kr–C": 363.0, "Molière": 495.9}, {"distance_Å": 1.0, "r²SCAN": 260.0, "LDA": 256.4, "PBE0": 259.6, "ωB97M-V": 260.2, "Hartree–Fock": 263.2, "MP2": 260.6, "CCSD(T)": 261.2, "ZBL": 295.8, "Kr–C": 224.6, "Molière": 302.2}, {"distance_Å": 1.1, "r²SCAN": 167.6, "LDA": 164.7, "PBE0": 167.4, "ωB97M-V": 167.8, "Hartree–Fock": 170.4, "MP2": 167.9, "CCSD(T)": 168.6, "ZBL": 193.8, "Kr–C": 141.1, "Molière": 186.0}, {"distance_Å": 1.2, "r²SCAN": 110.6, "LDA": 108.2, "PBE0": 110.5, "ωB97M-V": 110.8, "Hartree–Fock": 113.2, "MP2": 110.8, "CCSD(T)": 111.4, "ZBL": 129.6, "Kr–C": 89.61, "Molière": 115.4}, {"distance_Å": 1.3, "r²SCAN": 74.41, "LDA": 72.4, "PBE0": 74.34, "ωB97M-V": 74.64, "Hartree–Fock": 76.87, "MP2": 74.55, "CCSD(T)": 75.16, "ZBL": 88.31, "Kr–C": 57.43, "Molière": 72.15}, {"distance_Å": 1.4, "r²SCAN": 50.84, "LDA": 49.13, "PBE0": 50.83, "ωB97M-V": 51.09, "Hartree–Fock": 53.2, "MP2": 50.99, "CCSD(T)": 51.57, "ZBL": 61.22, "Kr–C": 37.08, "Molière": 45.37}, {"distance_Å": 1.5, "r²SCAN": 35.22, "LDA": 33.76, "PBE0": 35.28, "ωB97M-V": 35.49, "Hartree–Fock": 37.47, "MP2": 35.41, "CCSD(T)": 35.93, "ZBL": 43.09, "Kr–C": 24.08, "Molière": 28.67}, {"distance_Å": 1.6, "r²SCAN": 24.73, "LDA": 23.48, "PBE0": 24.85, "ωB97M-V": 25.02, "Hartree–Fock": 26.85, "MP2": 24.96, "CCSD(T)": 25.43, "ZBL": 30.76, "Kr–C": 15.72, "Molière": 18.2}, {"distance_Å": 1.8, "r²SCAN": 12.71, "LDA": 11.8, "PBE0": 12.89, "ωB97M-V": 12.99, "Hartree–Fock": 14.53, "MP2": 13.01, "CCSD(T)": 13.36, "ZBL": 16.25, "Kr–C": 6.776, "Molière": 7.417}, {"distance_Å": 2.0, "r²SCAN": 6.858, "LDA": 6.201, "PBE0": 7.065, "ωB97M-V": 7.1, "Hartree–Fock": 8.368, "MP2": 7.169, "CCSD(T)": 7.426, "ZBL": 8.918, "Kr–C": 2.959, "Molière": 3.06}, {"distance_Å": 2.2, "r²SCAN": 3.836, "LDA": 3.334, "PBE0": 4.046, "ωB97M-V": 4.033, "Hartree–Fock": 4.974, "MP2": 4.031, "CCSD(T)": 4.232, "ZBL": 5.042, "Kr–C": 1.306, "Molière": 1.275}, {"distance_Å": 2.4, "r²SCAN": 2.179, "LDA": 1.705, "PBE0": 2.285, "ωB97M-V": 2.334, "Hartree–Fock": 3.007, "MP2": 2.234, "CCSD(T)": 2.396, "ZBL": 2.914, "Kr–C": 0.581, "Molière": 0.536}, {"distance_Å": 2.6, "r²SCAN": 1.164, "LDA": 0.795, "PBE0": 1.259, "ωB97M-V": 1.29, "Hartree–Fock": 1.836, "MP2": 1.209, "CCSD(T)": 1.336, "ZBL": 1.712, "Kr–C": 0.26, "Molière": 0.227}, {"distance_Å": 2.8, "r²SCAN": 0.577, "LDA": 0.286, "PBE0": 0.659, "ωB97M-V": 0.682, "Hartree–Fock": 1.126, "MP2": 0.625, "CCSD(T)": 0.721, "ZBL": 1.018, "Kr–C": 0.117, "Molière": 0.097}, {"distance_Å": 3.0, "r²SCAN": 0.241, "LDA": 0.01, "PBE0": 0.312, "ωB97M-V": 0.333, "Hartree–Fock": 0.694, "MP2": 0.297, "CCSD(T)": 0.367, "ZBL": 0.611, "Kr–C": 0.053, "Molière": 0.041}, {"distance_Å": 3.25, "r²SCAN": 0.025, "LDA": -0.152, "PBE0": 0.082, "ωB97M-V": 0.104, "Hartree–Fock": 0.383, "MP2": 0.088, "CCSD(T)": 0.134, "ZBL": 0.326, "Kr–C": 0.02, "Molière": 0.014}, {"distance_Å": 3.5, "r²SCAN": -0.069, "LDA": -0.207, "PBE0": -0.023, "ωB97M-V": 0.003, "Hartree–Fock": 0.217, "MP2": -0.004, "CCSD(T)": 0.026, "ZBL": 0.176, "Kr–C": 0.007, "Molière": 0.005}], "closest_approach": {"about": "The turning point of a head-on collision with that energy in the centre-of-mass frame, by interpolating each method's energies.", "values": [{"energy_eV": 1, "distance_Å": {"r²SCAN": 2.646, "LDA": 2.544, "PBE0": 2.673, "ωB97M-V": 2.682, "Hartree–Fock": 2.849, "MP2": 2.659, "CCSD(T)": 2.696, "ZBL": 2.807, "Kr–C": 2.266, "Molière": 2.256}, "formulas'_errors_in_%_of_r²SCAN's_distance": {"ZBL": 6.1, "Kr–C": -14.4, "Molière": -14.7}, "of_the_methods_but_Hartree–Fock": {"spread_in_%_of_r²SCAN's_distance": 5.8, "against_ZBL": "all stop the atoms closer together"}}, {"energy_eV": 3, "distance_Å": {"r²SCAN": 2.288, "LDA": 2.233, "PBE0": 2.306, "ωB97M-V": 2.309, "Hartree–Fock": 2.401, "MP2": 2.301, "CCSD(T)": 2.321, "ZBL": 2.389, "Kr–C": 1.997, "Molière": 2.005}, "formulas'_errors_in_%_of_r²SCAN's_distance": {"ZBL": 4.4, "Kr–C": -12.7, "Molière": -12.4}, "of_the_methods_but_Hartree–Fock": {"spread_in_%_of_r²SCAN's_distance": 3.9, "against_ZBL": "all stop the atoms closer together"}}, {"energy_eV": 10, "distance_Å": {"r²SCAN": 1.876, "LDA": 1.85, "PBE0": 1.883, "ωB97M-V": 1.885, "Hartree–Fock": 1.934, "MP2": 1.887, "CCSD(T)": 1.897, "ZBL": 1.961, "Kr–C": 1.707, "Molière": 1.733}, "formulas'_errors_in_%_of_r²SCAN's_distance": {"ZBL": 4.5, "Kr–C": -9.0, "Molière": -7.6}, "of_the_methods_but_Hartree–Fock": {"spread_in_%_of_r²SCAN's_distance": 2.5, "against_ZBL": "all stop the atoms closer together"}}, {"energy_eV": 30, "distance_Å": {"r²SCAN": 1.545, "LDA": 1.532, "PBE0": 1.546, "ωB97M-V": 1.548, "Hartree–Fock": 1.566, "MP2": 1.547, "CCSD(T)": 1.552, "ZBL": 1.608, "Kr–C": 1.449, "Molière": 1.49}, "formulas'_errors_in_%_of_r²SCAN's_distance": {"ZBL": 4.1, "Kr–C": -6.2, "Molière": -3.6}, "of_the_methods_but_Hartree–Fock": {"spread_in_%_of_r²SCAN's_distance": 1.3, "against_ZBL": "all stop the atoms closer together"}}, {"energy_eV": 100, "distance_Å": {"r²SCAN": 1.225, "LDA": 1.219, "PBE0": 1.225, "ωB97M-V": 1.226, "Hartree–Fock": 1.231, "MP2": 1.225, "CCSD(T)": 1.227, "ZBL": 1.267, "Kr–C": 1.176, "Molière": 1.23}, "formulas'_errors_in_%_of_r²SCAN's_distance": {"ZBL": 3.4, "Kr–C": -4.0, "Molière": 0.4}, "of_the_methods_but_Hartree–Fock": {"spread_in_%_of_r²SCAN's_distance": 0.6, "against_ZBL": "all stop the atoms closer together"}}, {"energy_eV": 300, "distance_Å": {"r²SCAN": 0.969, "LDA": 0.966, "PBE0": 0.968, "ωB97M-V": 0.969, "Hartree–Fock": 0.971, "MP2": 0.969, "CCSD(T)": 0.97, "ZBL": 0.997, "Kr–C": 0.939, "Molière": 1.001}, "formulas'_errors_in_%_of_r²SCAN's_distance": {"ZBL": 2.9, "Kr–C": -3.0, "Molière": 3.4}, "of_the_methods_but_Hartree–Fock": {"spread_in_%_of_r²SCAN's_distance": 0.4, "against_ZBL": "all stop the atoms closer together"}}, {"energy_eV": 1000, "distance_Å": {"r²SCAN": 0.719, "LDA": 0.718, "PBE0": 0.719, "ωB97M-V": 0.719, "Hartree–Fock": 0.72, "MP2": 0.719, "CCSD(T)": 0.719, "ZBL": 0.74, "Kr–C": 0.703, "Molière": 0.763}, "formulas'_errors_in_%_of_r²SCAN's_distance": {"ZBL": 2.9, "Kr–C": -2.3, "Molière": 6.1}, "of_the_methods_but_Hartree–Fock": {"spread_in_%_of_r²SCAN's_distance": 0.3, "against_ZBL": "all stop the atoms closer together"}}, {"energy_eV": 3000, "distance_Å": {"r²SCAN": 0.523, "LDA": 0.522, "PBE0": 0.523, "ωB97M-V": 0.523, "Hartree–Fock": 0.523, "MP2": 0.523, "CCSD(T)": 0.523, "ZBL": 0.54, "Kr–C": 0.516, "Molière": 0.56}, "formulas'_errors_in_%_of_r²SCAN's_distance": {"ZBL": 3.2, "Kr–C": -1.4, "Molière": 7.2}, "of_the_methods_but_Hartree–Fock": {"spread_in_%_of_r²SCAN's_distance": 0.1, "against_ZBL": "all stop the atoms closer together"}}]}, "momentum_transfer_cross_section": {"about": "The classical scattering integral of 1 − cos θ over the impact area, at that energy in the centre-of-mass frame, by our own quadrature. A calculated curve counts only where it's positive, so the pair's attraction is left out. The nuclear stopping is the energy that the moving atom loses to one at rest, integrated over the impact area, and so is that area times half its loss in a head-on collision. It's for the elements' mean masses, and leaves out electronic stopping.", "values": [{"energy_eV": 100, "area_Å²": {"r²SCAN": 5.41, "LDA": 5.35, "PBE0": 5.4, "ωB97M-V": 5.41, "Hartree–Fock": 5.48, "MP2": 5.41, "CCSD(T)": 5.43, "ZBL": 5.8, "Kr–C": 4.92, "Molière": 5.32}, "formulas'_errors_in_%_of_r²SCAN's_area": {"ZBL": 7.4, "Kr–C": -9.0, "Molière": -1.5}, "nuclear_stopping": {"Rb on Hg": {"energy_in_the_laboratory_eV": 143, "eV_Å²": {"r²SCAN": 323.0, "ZBL": 347.0}}, "Hg on Rb": {"energy_in_the_laboratory_eV": 335, "eV_Å²": {"r²SCAN": 758.0, "ZBL": 814.0}}}}, {"energy_eV": 300, "area_Å²": {"r²SCAN": 3.44, "LDA": 3.42, "PBE0": 3.44, "ωB97M-V": 3.44, "Hartree–Fock": 3.46, "MP2": 3.44, "CCSD(T)": 3.44, "ZBL": 3.66, "Kr–C": 3.23, "Molière": 3.61}, "formulas'_errors_in_%_of_r²SCAN's_area": {"ZBL": 6.4, "Kr–C": -6.2, "Molière": 5.1}, "nuclear_stopping": {"Rb on Hg": {"energy_in_the_laboratory_eV": 428, "eV_Å²": {"r²SCAN": 617.0, "ZBL": 656.0}}, "Hg on Rb": {"energy_in_the_laboratory_eV": 1004, "eV_Å²": {"r²SCAN": 1450.0, "ZBL": 1540.0}}}}, {"energy_eV": 1000, "area_Å²": {"r²SCAN": 1.97, "LDA": 1.96, "PBE0": 1.97, "ωB97M-V": 1.97, "Hartree–Fock": 1.97, "MP2": 1.97, "CCSD(T)": 1.97, "ZBL": 2.08, "Kr–C": 1.87, "Molière": 2.18}, "formulas'_errors_in_%_of_r²SCAN's_area": {"ZBL": 5.4, "Kr–C": -5.1, "Molière": 10.6}, "nuclear_stopping": {"Rb on Hg": {"energy_in_the_laboratory_eV": 1426, "eV_Å²": {"r²SCAN": 1180.0, "ZBL": 1240.0}}, "Hg on Rb": {"energy_in_the_laboratory_eV": 3347, "eV_Å²": {"r²SCAN": 2760.0, "ZBL": 2910.0}}}}, {"energy_eV": 3000, "area_Å²": {"r²SCAN": 1.08, "LDA": 1.07, "PBE0": 1.08, "ωB97M-V": 1.08, "Hartree–Fock": 1.08, "MP2": 1.08, "CCSD(T)": 1.08, "ZBL": 1.15, "Kr–C": 1.04, "Molière": 1.24}, "formulas'_errors_in_%_of_r²SCAN's_area": {"ZBL": 6.5, "Kr–C": -3.1, "Molière": 15.0}, "nuclear_stopping": {"Rb on Hg": {"energy_in_the_laboratory_eV": 4278, "eV_Å²": {"r²SCAN": 1930.0, "ZBL": 2060.0}}, "Hg on Rb": {"energy_in_the_laboratory_eV": 10041, "eV_Å²": {"r²SCAN": 4530.0, "ZBL": 4830.0}}}}]}, "electronic_states": {"about": "In r²SCAN. The screening is the energy as a share of the bare nuclei's repulsion. The spin is the excess of electrons with one spin over those with the other, or 2S. Where S² is well over S(S + 1), the determinant mixes several spin states, and its spin needn't be the true ground state's. Other methods' spins are given where their lowest configuration's differs. A dipole is positive if the second atom's end is. The next configuration's energy is over the lowest's, and is given only where one that was run lies within 1 eV. It has to differ in its numbers of σ, π, δ or φ electrons, or of doubly filled orbitals.", "values": [{"distance_Å": 0.35, "screening": 0.0827, "electrons": "40 σ, 48 π, 22 δ, 7 φ", "spin": 3, "S²": 3.76, "highest_filled_level_eV": -4.65, "dipole_D": -2.74, "next_configuration_eV": 0.81, "starts_tried": 20}, {"distance_Å": 0.4, "screening": 0.0653, "electrons": "41 σ, 48 π, 22 δ, 6 φ", "spin": 5, "S²": 8.77, "highest_filled_level_eV": -2.26, "dipole_D": -1.8, "next_configuration_eV": 0.56, "starts_tried": 21}, {"distance_Å": 0.45, "screening": 0.0517, "electrons": "42 σ, 49 π, 22 δ, 4 φ", "spin": 3, "S²": 3.76, "highest_filled_level_eV": -2.34, "dipole_D": -0.67, "next_configuration_eV": 0.4, "starts_tried": 24}, {"distance_Å": 0.5, "screening": 0.0409, "electrons": "42 σ, 50 π, 21 δ, 4 φ", "spin": 3, "S²": 3.76, "highest_filled_level_eV": -3.03, "dipole_D": 0.15, "next_configuration_eV": 0.16, "starts_tried": 25}, {"distance_Å": 0.6, "screening": 0.0265, "electrons": "43 σ, 50 π, 20 δ, 4 φ", "spin": 3, "S²": 3.76, "highest_filled_level_eV": -3.29, "dipole_D": -3.11, "next_configuration_eV": 0.65, "starts_tried": 21}, {"distance_Å": 0.7, "screening": 0.0181, "electrons": "43 σ, 50 π, 20 δ, 4 φ", "spin": 3, "S²": 3.75, "highest_filled_level_eV": -2.93, "dipole_D": -4.51, "next_configuration_eV": 0.57, "starts_tried": 21}, {"distance_Å": 0.8, "screening": 0.0126, "electrons": "44 σ, 49 π, 20 δ, 4 φ", "spin": 1, "S²": 0.77, "highest_filled_level_eV": -2.78, "dipole_D": -5.0, "next_configuration_eV": 0.2, "starts_tried": 18}, {"distance_Å": 0.9, "screening": 0.00873, "electrons": "44 σ, 49 π, 20 δ, 4 φ", "spin": 1, "S²": 0.76, "highest_filled_level_eV": -2.6, "dipole_D": -4.54, "next_configuration_eV": 0.79, "starts_tried": 14}, {"distance_Å": 1.0, "screening": 0.0061, "electrons": "44 σ, 49 π, 20 δ, 4 φ", "spin": 1, "S²": 0.76, "highest_filled_level_eV": -2.57, "dipole_D": -4.61, "next_configuration_eV": 0.93, "starts_tried": 14}, {"distance_Å": 1.1, "screening": 0.00433, "electrons": "44 σ, 49 π, 20 δ, 4 φ", "spin": 1, "S²": 0.76, "highest_filled_level_eV": -2.6, "dipole_D": -4.9, "starts_tried": 14}, {"distance_Å": 1.2, "screening": 0.00311, "electrons": "44 σ, 49 π, 20 δ, 4 φ", "spin": 1, "S²": 0.76, "highest_filled_level_eV": -2.61, "dipole_D": -5.3, "starts_tried": 14}, {"distance_Å": 1.3, "screening": 0.00227, "electrons": "44 σ, 49 π, 20 δ, 4 φ", "spin": 1, "S²": 0.76, "highest_filled_level_eV": -2.58, "dipole_D": -5.72, "starts_tried": 14}, {"distance_Å": 1.4, "screening": 0.00167, "electrons": "44 σ, 49 π, 20 δ, 4 φ", "spin": 1, "S²": 0.76, "highest_filled_level_eV": -2.52, "dipole_D": -6.11, "next_configuration_eV": 0.96, "starts_tried": 14}, {"distance_Å": 1.5, "screening": 0.00124, "electrons": "44 σ, 49 π, 20 δ, 4 φ", "spin": 1, "S²": 0.76, "highest_filled_level_eV": -2.44, "dipole_D": -6.43, "next_configuration_eV": 0.84, "starts_tried": 14}, {"distance_Å": 1.6, "screening": 0.000928, "electrons": "44 σ, 49 π, 20 δ, 4 φ", "spin": 1, "S²": 0.76, "highest_filled_level_eV": -2.34, "dipole_D": -6.67, "next_configuration_eV": 0.7, "starts_tried": 14}, {"distance_Å": 1.8, "screening": 0.000537, "electrons": "44 σ, 49 π, 20 δ, 4 φ", "spin": 1, "S²": 0.76, "highest_filled_level_eV": -2.14, "dipole_D": -6.98, "next_configuration_eV": 0.46, "starts_tried": 12}, {"distance_Å": 2.0, "screening": 0.000322, "electrons": "44 σ, 49 π, 20 δ, 4 φ", "spin": 1, "S²": 0.76, "highest_filled_level_eV": -1.97, "dipole_D": -7.16, "next_configuration_eV": 0.27, "starts_tried": 8}, {"distance_Å": 2.2, "screening": 0.000198, "electrons": "44 σ, 49 π, 20 δ, 4 φ", "spin": 1, "S²": 0.75, "highest_filled_level_eV": -1.84, "dipole_D": -7.32, "next_configuration_eV": 0.11, "starts_tried": 8}, {"distance_Å": 2.4, "screening": 0.000123, "electrons": "45 σ, 48 π, 20 δ, 4 φ", "spin": 1, "S²": 0.75, "highest_filled_level_eV": -2.29, "dipole_D": 1.77, "next_configuration_eV": 0.04, "starts_tried": 8}, {"distance_Å": 2.6, "screening": 7.1e-05, "electrons": "45 σ, 48 π, 20 δ, 4 φ", "spin": 1, "S²": 0.75, "highest_filled_level_eV": -2.3, "dipole_D": 1.39, "next_configuration_eV": 0.2, "starts_tried": 8}, {"distance_Å": 2.8, "screening": 3.79e-05, "electrons": "45 σ, 48 π, 20 δ, 4 φ", "spin": 1, "S²": 0.75, "highest_filled_level_eV": -2.33, "dipole_D": 0.87, "next_configuration_eV": 0.35, "starts_tried": 8}, {"distance_Å": 3.0, "screening": 1.7e-05, "electrons": "45 σ, 48 π, 20 δ, 4 φ", "spin": 1, "S²": 0.75, "highest_filled_level_eV": -2.36, "dipole_D": 0.39, "next_configuration_eV": 0.5, "starts_tried": 8}, {"distance_Å": 3.25, "screening": 1.87e-06, "electrons": "45 σ, 48 π, 20 δ, 4 φ", "spin": 1, "S²": 0.75, "highest_filled_level_eV": -2.4, "dipole_D": -0.09, "next_configuration_eV": 0.67, "starts_tried": 8}, {"distance_Å": 3.5, "screening": -5.67e-06, "electrons": "45 σ, 48 π, 20 δ, 4 φ", "spin": 1, "S²": 0.75, "highest_filled_level_eV": -2.44, "dipole_D": -0.45, "next_configuration_eV": 0.82, "starts_tried": 8}]}, "convergence_with_the_basis": [{"distance_Å": 0.5, "r²SCAN_eV": {"double_zeta": 3511.3, "triple_zeta": 3482.6, "quadruple_zeta": 3478.6}, "triple_over_quadruple_in_%": 0.1}, {"distance_Å": 1.0, "r²SCAN_eV": {"double_zeta": 262.1, "triple_zeta": 260.0, "quadruple_zeta": 258.9}, "triple_over_quadruple_in_%": 0.4}, {"distance_Å": 1.5, "r²SCAN_eV": {"double_zeta": 35.76, "triple_zeta": 35.22, "quadruple_zeta": 35.03}, "triple_over_quadruple_in_%": 0.5}, {"distance_Å": 2.2, "r²SCAN_eV": {"double_zeta": 3.901, "triple_zeta": 3.836, "quadruple_zeta": 3.808}, "triple_over_quadruple_in_%": 0.7}], "against_VASP": {"about": "How close VASP's PAW files can come. These are other runs than those above: r²SCAN without spin and with Fermi smearing of 0.3 eV, for the pair and its atoms, so that both codes treat spin and occupations alike. The values are free energies. VASP had its PBE-made files, a cubic box of 11 Å and the stated cutoff. Its error is against PySCF with all electrons, and includes those of its frozen cores, its overlapping spheres, its cutoff and its box, and that of PySCF's basis. The box's reached 3.5% in tests with Cs, at 3 eV. VASP's error is given as a percentage only where the all-electron repulsion is over 3 eV. A null is a run that didn't converge or finish, as VASP's may not where its spheres overlap far.", "values": [{"distance_Å": 1.1, "all_electrons_eV": 167.5, "VASP_eV": {"Rb_pv and Hg at 400 eV": 159.8, "Rb_sv and Hg at 400 eV": 150.2, "Rb_sv_GW and Hg_sv_GW at 900 eV": 177.5}, "error_in_%": {"Rb_pv and Hg at 400 eV": -4.6, "Rb_sv and Hg at 400 eV": -10.3, "Rb_sv_GW and Hg_sv_GW at 900 eV": 6.0}}, {"distance_Å": 1.2, "all_electrons_eV": 110.5, "VASP_eV": {"Rb_pv and Hg at 400 eV": 113.8, "Rb_sv and Hg at 400 eV": 106.1, "Rb_sv_GW and Hg_sv_GW at 900 eV": 120.0}, "error_in_%": {"Rb_pv and Hg at 400 eV": 3.0, "Rb_sv and Hg at 400 eV": -3.9, "Rb_sv_GW and Hg_sv_GW at 900 eV": 8.7}}, {"distance_Å": 1.3, "all_electrons_eV": 74.27, "VASP_eV": {"Rb_pv and Hg at 400 eV": 81.03, "Rb_sv and Hg at 400 eV": 77.0, "Rb_sv_GW and Hg_sv_GW at 900 eV": 79.71}, "error_in_%": {"Rb_pv and Hg at 400 eV": 9.1, "Rb_sv and Hg at 400 eV": 3.7, "Rb_sv_GW and Hg_sv_GW at 900 eV": 7.3}}, {"distance_Å": 1.4, "all_electrons_eV": 50.7, "VASP_eV": {"Rb_pv and Hg at 400 eV": 57.76, "Rb_sv and Hg at 400 eV": 55.74, "Rb_sv_GW and Hg_sv_GW at 900 eV": 52.96}, "error_in_%": {"Rb_pv and Hg at 400 eV": 13.9, "Rb_sv and Hg at 400 eV": 10.0, "Rb_sv_GW and Hg_sv_GW at 900 eV": 4.5}}, {"distance_Å": 1.5, "all_electrons_eV": 35.06, "VASP_eV": {"Rb_pv and Hg at 400 eV": 41.22, "Rb_sv and Hg at 400 eV": 39.69, "Rb_sv_GW and Hg_sv_GW at 900 eV": 35.7}, "error_in_%": {"Rb_pv and Hg at 400 eV": 17.5, "Rb_sv and Hg at 400 eV": 13.2, "Rb_sv_GW and Hg_sv_GW at 900 eV": 1.8}}, {"distance_Å": 1.6, "all_electrons_eV": 24.56, "VASP_eV": {"Rb_pv and Hg at 400 eV": 29.46, "Rb_sv and Hg at 400 eV": 27.94, "Rb_sv_GW and Hg_sv_GW at 900 eV": 24.62}, "error_in_%": {"Rb_pv and Hg at 400 eV": 19.9, "Rb_sv and Hg at 400 eV": 13.7, "Rb_sv_GW and Hg_sv_GW at 900 eV": 0.2}}, {"distance_Å": 1.8, "all_electrons_eV": 12.5, "VASP_eV": {"Rb_pv and Hg at 400 eV": 15.2, "Rb_sv and Hg at 400 eV": 13.89, "Rb_sv_GW and Hg_sv_GW at 900 eV": 12.51}, "error_in_%": {"Rb_pv and Hg at 400 eV": 21.6, "Rb_sv and Hg at 400 eV": 11.1, "Rb_sv_GW and Hg_sv_GW at 900 eV": 0.0}}, {"distance_Å": 2.0, "all_electrons_eV": 6.597, "VASP_eV": {"Rb_pv and Hg at 400 eV": 7.965, "Rb_sv and Hg at 400 eV": 7.167, "Rb_sv_GW and Hg_sv_GW at 900 eV": 6.668}, "error_in_%": {"Rb_pv and Hg at 400 eV": 20.7, "Rb_sv and Hg at 400 eV": 8.6, "Rb_sv_GW and Hg_sv_GW at 900 eV": 1.1}}, {"distance_Å": 2.2, "all_electrons_eV": 3.515, "VASP_eV": {"Rb_pv and Hg at 400 eV": 4.217, "Rb_sv and Hg at 400 eV": 3.784, "Rb_sv_GW and Hg_sv_GW at 900 eV": 3.598}, "error_in_%": {"Rb_pv and Hg at 400 eV": 20.0, "Rb_sv and Hg at 400 eV": 7.6, "Rb_sv_GW and Hg_sv_GW at 900 eV": 2.4}}, {"distance_Å": 2.4, "all_electrons_eV": 1.834, "VASP_eV": {"Rb_pv and Hg at 400 eV": 2.212, "Rb_sv and Hg at 400 eV": 1.983, "Rb_sv_GW and Hg_sv_GW at 900 eV": 1.912}}]}, "run_times": ["a free atom's levels in PySCF, in r²SCAN and then Hartree–Fock, to choose its frozen core, 2 runs (1 atoms): 5 to 8 s each on 16 vCPUs (AMD EPYC).", "all-electron runs of a free atom in PySCF: a search of its configurations in r²SCAN, and then LDA, PBE0, ωB97M-V, Hartree–Fock, MP2 and CCSD(T), 2 runs (1 atoms): 30 to 48 s each on 16 vCPUs (AMD EPYC, Intel Xeon).", "all-electron runs of the pair at each distance in PySCF: a search of its configurations in r²SCAN, and then LDA, PBE0, ωB97M-V, Hartree–Fock, MP2 and CCSD(T) (2 atoms): 7,326 s on 32 vCPUs (Intel Xeon).", "a search of the pair's configurations, in all-electron Hartree–Fock in PySCF (2 atoms): 2,249 s on 32 vCPUs (Intel Xeon).", "all-electron r²SCAN single points without spin in PySCF, of the pair and its atoms (2 atoms): 198 s on 16 vCPUs (AMD EPYC)."]}